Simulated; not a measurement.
{"step": "CHOH* → HCO* + H*", "face": "PtSi(011)", "about": "Part of a network of reactions for the thermal atomic layer deposition of PtSi on itself. The slab was cut from the crystal at rev-vdW-DF2's lattice (a = 5.657, b = 3.626, c = 5.967 Å), and is 8.2 Å thick, with its lowest 50% of atoms held and Si outermost. In rev-vdW-DF2 it had the lowest surface energy of 37 endings of 9 low-index faces that aren't polar, each in its smallest cell, at chemical potentials midway between those of the film's equilibria with its two neighbouring solids. In rev-vdW-DF2's tests of this slab with Cl, CO and an adatom, a finer k-mesh than the energies' moved an energy of adsorption by up to 0.02 eV (1.4%), and more held layers by 0.11 eV (9.7%), where the percentages are of those energies' mean size.", "method": "Plane-wave PAW DFT in our DFT code. rev-vdW-DF2 made the structures and vibrations, from starts that learned potentials proposed, and r²SCAN+rVV10, optB88-vdW and RPBE are single points on those structures. optB88-vdW is close kin to rev-vdW-DF2, so their agreement shows little, and RPBE has no dispersion, so it binds large fragments too weakly. A star marks what is adsorbed. Each fragment is alone in its cell on a clean face, where a film that grows is crowded and rough. Energies are electronic, with no zero-point energy unless they say so. The slab is Pt48Si48, with its lowest 48 atoms held, in a cell of 1.58 nm² by 25 Å, with a dipole correction. Its k-mesh is 2×2 shifted for structures and 2×2 shifted for energies, which are extrapolated from a Gaussian smearing of 0.2 eV. Each energy had a search for lower electronic states. rev-vdW-DF2's also tested for a magnet, and the other methods have spin only where it found one. Wavenumbers are with the slab held still, so by the reduced mass the stretch of a bond to one of its atoms is too low, by up to about half where that atom is much the lighter. Reactants and products are each at their lowest found, and apart, from runs that aren't among those timed here. Atoms count as bonded within 1.22 times the sum of their covalent radii plus 0.1 Å, and hollows of different stacking aren't told apart.", "search": "The learned potential PET-MAD began 18 scans and 40 guesses with the bonds half made, and refined the lowest, which it also tried at 24 other places. Another learned potential climbed from 32 copies of the lowest tops. DFT tried 4 of the lowest paths, and a lower one may exist. Moves between sites and conformers are taken to be faster than the step. One calculator jumped between all these structures, which is the likely cause of any warning on its trajectory's energy.", "known_errors": ["Against 15 barriers of small molecules on Ru, Rh, Ir and NiAl, derived from measurements (three are those of functionals that match molecular beams, one of them RPBE), the mean absolute error was 0.41 eV (46% of the mean size) in rev-vdW-DF2, 0.50 (55%) in r²SCAN+rVV10, 0.35 (39%) in optB88-vdW and 0.16 (18%) in RPBE. On average rev-vdW-DF2 put the 7 from the gas 0.56 eV (77%) too low, the 5 splittings on the surface 0.29 eV (31%) too low and the 3 recombinations 0.28 eV (22%) too high. In rev-vdW-DF2, 29 differences between them of over 0.2 eV (0.87 on average) were 58% off, and 86% had the right sign. So rev-vdW-DF2 missed our pass mark (0.2 eV and 25%, with differences under 50% off and 85% right in sign). RPBE met it. Trends between faces are barely tested. No measured case had a halogen, a precursor or a large ligand, or was on Mo or a silicide.", "A random 162 steps were searched again on PET-MAD alone, about three times as hard and from another seed. In rev-vdW-DF2 its top was over 0.1 eV lower (about 14% of a typical barrier) in 24, and that much higher in 11. Only 10 of the lower ones were converged saddles that lead to the products, and those were at most 0.5 eV lower.", "As a test of the program alone, VASP made r²SCAN+rVV10 single points on the same structures for 1099 steps of smaller fragments without spin. Its barriers differed from our DFT code's by a mean 0.004 eV (0.6% of their mean size), and by at most 0.03."], "outcome": "The top is a saddle that was converged on DFT's forces, with a negative curvature along its mode. DFT relaxations from its two sides gave the structures before and after it. Those could stop at 0.05 eV/Å, so either may be a shelf and no true minimum.", "top_above_the_reactants_eV": {"rev-vdW-DF2": 0.4, "r²SCAN+rVV10": 0.46, "optB88-vdW": 0.41, "RPBE": 0.41, "range": "0.06 eV, 14% of their mean size (0.06 eV without RPBE)"}, "reaction_energy_eV": {"rev-vdW-DF2": -0.72, "r²SCAN+rVV10": -0.91, "optB88-vdW": -0.72, "RPBE": -0.67, "range": "0.24 eV, 32% of their mean size (0.19 eV without RPBE)", "signs": "agree"}, "rates": {"about": "By transition-state theory, at kT/h over the highest in free energy of the top and the two sides, with no tunnelling, diffusion or count of equivalent paths. Where two fragments meet, a constant is per site, and is to be multiplied by both coverages. The adsorbate's atoms vibrate harmonically on a rigid slab, with imaginary modes and those under 50 cm⁻¹ raised to that, which understates the entropy of what is loosely bound.", "°C": [200, 300, 400], "forward": {"rev-vdW-DF2_zero_point_change_to_the_top_eV": -0.17, "rev-vdW-DF2_prefactor_over_the_top_at_300_°C_per_s": "2.7e+12", "log10_rate_constant_per_s": {"rev-vdW-DF2": [9.9, 10.4, 10.7], "r²SCAN+rVV10": [9.3, 9.9, 10.3], "optB88-vdW": [9.8, 10.3, 10.7], "RPBE": [9.8, 10.3, 10.6], "range": [0.6, 0.5, 0.4], "range_without_RPBE": [0.6, 0.5, 0.4]}}, "backward": {"rev-vdW-DF2_zero_point_change_to_the_top_eV": -0.07, "rev-vdW-DF2_prefactor_over_the_top_at_300_°C_per_s": "2.9e+13", "log10_rate_constant_per_s": {"rev-vdW-DF2": [2.2, 4.2, 5.6], "r²SCAN+rVV10": [-0.4, 2.0, 3.8], "optB88-vdW": [2.0, 4.1, 5.5], "RPBE": [2.6, 4.5, 5.9], "range": [3.0, 2.5, 2.1], "range_without_RPBE": [2.6, 2.2, 1.8]}}}, "in_rev-vdW-DF2": {"apart": {"CHOH*": "C to 1 Si", "HCO*": "C to 1 Pt and 1 Si; O to 1 Si", "H*": "H to 1 Si"}, "along_the_path": {"before": {"eV_against_the_top_on_the_structures_mesh": -0.41, "parting_O3–H4_Å": 0.99, "bonded": "C to 1 Si"}, "top": {"eV_against_the_top_on_the_structures_mesh": 0.0, "parting_O3–H4_Å": 1.43, "bonded": "C to 1 Si; H to 1 Pt"}, "after": {"eV_against_the_top_on_the_structures_mesh": -0.12, "parting_O3–H4_Å": 2.35, "bonded": "C to 1 Si; H to 1 Pt"}}, "at_the_top": {"bonds_to_the_slab_Å": {"C1–Si(s)": [1.89], "H4–Pt(s)": [1.75]}, "own_bonds_Å": {"C1–H2": 1.11, "C1–O3": 1.25}, "bader_charge_e": -0.48, "bader_charges_e": {"C1": 0.21, "H2": 0.07, "O3": -1.01, "H4": 0.25}, "work_function_eV": {"clean": 5.07, "with_it": 4.94}, "d_band_centre_of_the_bonded_atoms_when_clean_eV": -3.28, "largest_move_of_a_slab_atom_Å": 0.13, "wavenumbers_cm-1": "706i 73 201 253 474 606 755 868 1138 1268 1509 2925", "structure_Å": "C1 0.00 0.00 1.66; H2 -0.57 -0.47 2.48; O3 1.12 0.48 1.93; H4 1.53 0.99 0.66; Si(s) -0.61 0.15 -0.13; Pt(s) 1.39 1.37 -1.05"}}, "run_times": ["a search for a fragment's poses with the learned potential PET-MAD (100 atoms): 201 s on 16 vCPUs (AMD EPYC).", "a search for a step's saddles with the learned potential PET-MAD (100 atoms): 448 s on 16 vCPUs (AMD EPYC).", "rev-vdW-DF2 search for a saddle and its ends in our DFT code, with the learned potential PET-MAD choosing the steps, 2 runs (100 atoms): 940 to 2,662 s each on 16 vCPUs (AMD EPYC, Intel Xeon).", "rev-vdW-DF2 relaxation of a slab in our DFT code (96 atoms): 43 s on 16 vCPUs (AMD EPYC).", "rev-vdW-DF2 single point on a slab in our DFT code, with a search for lower electronic states, 3 runs (96 to 100 atoms): 25 to 388 s each on 16 vCPUs (AMD EPYC, Intel Xeon).", "r²SCAN+rVV10 single point on a slab in our DFT code, with a search for lower electronic states, 2 runs (96 to 100 atoms): 137 to 159 s each on 16 vCPUs (AMD EPYC).", "optB88-vdW single point on a slab in our DFT code, with a search for lower electronic states, 2 runs (96 to 100 atoms): 42 to 54 s each on 16 vCPUs (AMD EPYC).", "RPBE single point on a slab in our DFT code, with a search for lower electronic states, 2 runs (96 to 100 atoms): 25 to 30 s each on 16 vCPUs (AMD EPYC).", "searches for saddles and their ends with a learned potential, and not DFT (100 atoms): 10 s on one shared H100.", "rev-vdW-DF2 force constants of an adsorbate by finite differences in our DFT code (100 atoms): 477 s on 16 vCPUs (AMD EPYC)."]}